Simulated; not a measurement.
{"reaction": "AlEt3 → AlHEt2 + C2H4", "what": "β-Hydride elimination from Et in triethylaluminium, in the gas", "ligands": {"Et": "ethyl"}, "about": "Each species is calculated as one uncharged molecule in vacuum, in its lowest form found, whatever its form in a real solid, liquid or vapour. Molecules are chosen to fill series, and some have never been made.", "series": ["β-Hydride elimination from Et in MEt3, in the gas", "β-Hydride elimination from X in AlX3, in the gas", "β-Hydride elimination from Et in AlEtZ2, in the gas"], "method": {"program": "The DFT code, in Gaussian basis sets, with all electrons and scalar relativity (X2C).", "structures": "Shapes, conformers and spins were searched with the learned potential OrbMol-v2. The lowest few of each spin were then relaxed in PBE0-D3(BJ), which also gave the harmonic vibrations. That used x2c-TZVPPall on C and H, and the energies' basis on other atoms.", "energies": "Single points on those structures, each with a search for lower electronic states, in x2c-TZVPPall (quadruple zeta from K on) with added diffuse functions, and with no counterpoise correction. Open shells are unrestricted, and so is a singlet where that lowers it. Each species has the spin that is lowest in ωB97M-V, which is the main method. ωB97M(2) is a double hybrid.", "CCSD(T)": "On restricted Hartree–Fock orbitals, in x2c-TZVPPall, plus MP2's change on going to x2c-QZVPPall with added diffuse functions. Hf to Hg instead have cc-pwCVTZ-PP and cc-pwCVQZ-PP, with core potentials. The valence is correlated, with any shells just under it, and the rest is frozen. It isn't extrapolated to a complete basis.", "thermal_terms": "An ideal gas at 1 bar, of rigid rotors with PBE0-D3(BJ)'s unscaled harmonic vibrations. The entropy of modes under about 100 cm⁻¹ is damped by Grimme's formula. Only one conformer counts, so entropies and free energies of floppy molecules are rough. All the methods share these terms, and the spin–orbit shift.", "charges_and_bond_orders": "Intrinsic charges and spin populations come from the DFT code's own form of intrinsic atomic orbitals, and bond orders are Wiberg–Mayer indices in similar orbitals.", "spin_orbit_coupling": "Only degenerate radicals' first-order lowering is counted, from their PBE0 orbitals, or for a free atom from the DFT code's built-in PBE atom."}, "check_against_measurements": "This kind of step is unchecked, as the check had no such case. On 16 measured enthalpies of reductive elimination (of H2, CH4, SiH4 or a halogen, mostly from groups 13 and 14), ωB97M-V is off by a mean of 11 kJ/mol (3.7%), and passes the marks that were set beforehand.", "check_of_the_search": "Of 139 random reactions that were searched again, with 2.5 times the effort and other random starts, 0 of 263 species and 2 of 32 saddles came out over 4 kJ/mol lower. The largest fall in a barrier was 41 kJ/mol (13%). The reaction enthalpies moved by a mean of 0.1 kJ/mol (0.04%). That leaves out 1 whose repeat hadn't ended.", "products_less_reactants": {"enthalpy_at_298_K_kJ_per_mol": {"ωB97M-V": 120.7, "PBE0-D3(BJ)": 134.1, "r²SCAN-D4": 126.9, "ωB97M(2)": 120.1, "CCSD(T)": 115.3}, "agreement": "The 5 values agree on its sign. They span 19 kJ/mol, or 16% of ωB97M-V's.", "its_parts_kJ_per_mol": {"ωB97M-V electronic energy": 136.9, "spin–orbit shift": 0.0, "PBE0-D3(BJ) zero-point energy": -17.8, "heating to 298 K": 1.6}, "PBE0-D3(BJ)_entropy_at_298_K_J_per_mol_K": 158, "ωB97M-V_Gibbs_energy_at_1_bar_kJ_per_mol": {"298 K": 74, "500 K": 40, "700 K": 6}, "D3(BJ)_dispersion's_part_of_PBE0's_value_kJ_per_mol": 9.5}, "barrier": {"path": "One step, in the reactant's spin, in which a hydrogen moves from the ligand's β carbon to the centre, through a four-membered ring. No other mechanism was searched, and one may be faster.", "search": "It's the lowest found in 32 tries with the learned potential OrbMol-v2, refined in PBE0-D3(BJ). Only the potential's own saddle, which lies close by, was followed downhill to both sides.", "check_against_measurements": "A check on 9 measured activation energies (of β-hydride elimination from alkyls of B, Al and Ga, and of the decay of SiH4, Si2H6 and GeH4) missed its marks, as only 5 gave a saddle in PBE0. With ωB97M-V added for such saddles, 9 of the same cases give one, and ωB97M-V is off by a mean of 10 kJ/mol (6.3%), and most on Si2H6, whose saddle lies under its products. Its changes between like molecules are 83% off, and too few are clear for a verdict.", "from_the_separate_reactants_to_the_saddle_without_tunnelling": {"enthalpy_at_298_K_kJ_per_mol": {"ωB97M-V": 123.7, "PBE0-D3(BJ)": 117.5, "r²SCAN-D4": 105.6, "ωB97M(2)": 128.3, "CCSD(T)": 125.9}, "agreement": "The 5 values agree on its sign. They span 23 kJ/mol, or 18% of ωB97M-V's.", "its_parts_kJ_per_mol": {"ωB97M-V electronic energy": 135.4, "spin–orbit shift": 0.0, "PBE0-D3(BJ) zero-point energy": -8.5, "heating to 298 K": -3.3}, "PBE0-D3(BJ)_entropy_at_298_K_J_per_mol_K": -20, "ωB97M-V_Gibbs_energy_at_1_bar_kJ_per_mol": {"298 K": 130, "500 K": 132, "700 K": 134}, "D3(BJ)_dispersion's_part_of_PBE0's_value_kJ_per_mol": -4.1}, "saddle_in_PBE0-D3(BJ)": {"imaginary_wavenumber_cm⁻¹": 614, "breaking": [{"bond": "C–H", "length_Å": 1.76, "order": 0.27}, {"bond": "Al–C", "length_Å": 2.155, "order": 0.41}], "forming": [{"bond": "Al–H", "length_Å": 1.671, "order": 0.55}], "moving_hydrogen's_intrinsic_charge_e": -0.16, "centre's_intrinsic_charge_e": 0.93, "atoms_Å": "Al 0.000 0.000 0.000; C 2.658 -1.173 0.538; C 1.648 -0.918 -0.578; H 2.995 -0.242 1.003; H 2.228 -1.789 1.333; H 3.554 -1.688 0.181; H 1.359 -1.869 -1.040; H 2.114 -0.335 -1.381; C 0.100 0.931 2.085; C 0.606 1.758 1.090; H -0.892 1.092 2.485; H 0.766 0.368 2.727; H -0.485 -0.613 1.477; H 1.676 1.825 0.941; H -0.005 2.559 0.696; C -2.704 1.163 -0.254; C -1.591 0.495 -1.056; H -2.368 2.093 0.214; H -3.570 1.418 -0.872; H -3.062 0.514 0.550; H -1.279 1.146 -1.880; H -1.974 -0.414 -1.534"}}, "rates": {"method": "Transition-state theory for this one path, with no tunnelling or recrossing. It's capped where the step or its reverse would outrun the collisions of hard spheres 5 Å across. It's the forward rate alone, in the high-pressure limit, so a small molecule at a reactor's pressure can be far slower, and a surface far faster. The rates aren't checked against measurements, and an error of 10 kJ/mol changes one 8-fold at 300 °C. The methods share their entropies, whose error can be tenfold too, and isn't in the spread.", "200 °C": {"log10_of_the_rate_per_s": {"ωB97M-V": -1.5, "PBE0-D3(BJ)": -0.8, "r²SCAN-D4": 0.5, "ωB97M(2)": -2.0, "CCSD(T)": -1.8}, "spread_across_methods_in_powers_of_ten": 2.5, "in_ωB97M-V": {"set_by": "the saddle", "ΔH_kJ_per_mol": 123, "log10_of_the_prefactor_of_exp(−ΔH/RT)_per_s": 12.0}}, "300 °C": {"log10_of_the_rate_per_s": {"ωB97M-V": 1.0, "PBE0-D3(BJ)": 1.6, "r²SCAN-D4": 2.6, "ωB97M(2)": 0.6, "CCSD(T)": 0.8}, "spread_across_methods_in_powers_of_ten": 2.1, "in_ωB97M-V": {"set_by": "the saddle", "ΔH_kJ_per_mol": 123, "log10_of_the_prefactor_of_exp(−ΔH/RT)_per_s": 12.2}}, "400 °C": {"log10_of_the_rate_per_s": {"ωB97M-V": 2.8, "PBE0-D3(BJ)": 3.3, "r²SCAN-D4": 4.2, "ωB97M(2)": 2.4, "CCSD(T)": 2.6}, "spread_across_methods_in_powers_of_ten": 1.8, "in_ωB97M-V": {"set_by": "the saddle", "ΔH_kJ_per_mol": 122, "log10_of_the_prefactor_of_exp(−ΔH/RT)_per_s": 12.3}}}, "species": [{"species": "AlEt3", "name": "triethylaluminium", "formula": "C6H15Al", "spin": "singlet", "starts_relaxed": {"by the learned potential": 32, "by DFT, until clearly higher": 3}, "in_PBE0-D3(BJ)": {"bonds_to_the_centre": [{"ligand": "Et", "count": 3, "distances_Å": {"Al–C": 1.967}, "bond_order": 0.82, "relaxed_force_constant_N_per_m": 216, "ligand's_intrinsic_charge_e": -0.37}], "angles_degrees": {"C–Al–C": [120]}, "centre's_charge_e": {"intrinsic": 1.12, "Bader": 2.27}, "dipole_moment_D": 0.02, "highest_filled_level_eV": -6.91, "orbital_gap_eV": 6.44, "zero_point_energy_kJ_per_mol": 506.6, "entropy_at_298_K_J_per_mol_K": 437, "strongest_harmonic_infrared_bands_[cm⁻¹,km/mol]": [[652, 193], [3007, 70], [3030, 155], [3090, 109], [3102, 104]], "atoms_Å": "Al 0.000 0.000 0.000; C 2.726 -1.173 0.277; C 1.542 -1.016 -0.677; H 3.141 -0.205 0.565; H 2.434 -1.675 1.203; H 3.542 -1.755 -0.160; H 1.177 -2.004 -0.990; H 1.870 -0.548 -1.614; C -1.163 1.589 2.236; C 0.007 0.689 1.842; H -1.109 1.916 3.279; H -2.123 1.083 2.108; H -1.203 2.491 1.620; H 0.057 -0.178 2.516; H 0.959 1.208 2.010; C -1.438 -0.164 -2.606; C -1.563 0.302 -1.155; H -1.220 -1.233 -2.669; H -2.350 0.013 -3.183; H -0.625 0.350 -3.125; H -2.421 -0.189 -0.676; H -1.816 1.369 -1.119"}}, {"species": "AlHEt2", "name": "diethylhydridoaluminium", "formula": "C4H11Al", "spin": "singlet", "starts_relaxed": {"by the learned potential": 32, "by DFT, until clearly higher": 3}, "in_PBE0-D3(BJ)": {"bonds_to_the_centre": [{"ligand": "H", "count": 1, "distances_Å": {"Al–H": 1.596}, "bond_order": 0.91, "relaxed_force_constant_N_per_m": 200, "ligand's_intrinsic_charge_e": -0.24}, {"ligand": "Et", "count": 2, "distances_Å": {"Al–C": 1.962}, "bond_order": 0.83, "relaxed_force_constant_N_per_m": 220, "ligand's_intrinsic_charge_e": -0.37}], "angles_degrees": {"C–Al–C": [121], "C–Al–H": [119, 120]}, "centre's_charge_e": {"intrinsic": 0.98, "Bader": 2.25}, "dipole_moment_D": 0.69, "highest_filled_level_eV": -7.09, "orbital_gap_eV": 6.18, "zero_point_energy_kJ_per_mol": 354.6, "entropy_at_298_K_J_per_mol_K": 377, "strongest_harmonic_infrared_bands_[cm⁻¹,km/mol]": [[645, 105], [697, 264], [1872, 248], [3033, 103], [3105, 66]], "atoms_Å": "Al 0.000 0.000 0.000; H -1.442 -0.473 0.495; C 1.556 1.978 -1.589; C 0.151 1.606 -1.116; H 1.564 2.887 -2.196; H 2.000 1.184 -2.195; H 2.234 2.145 -0.749; H -0.520 1.482 -1.976; H -0.292 2.438 -0.552; C 1.362 -2.287 1.338; C 1.594 -1.017 0.522; H 0.750 -3.009 0.792; H 2.296 -2.790 1.602; H 0.834 -2.075 2.271; H 2.157 -1.247 -0.392; H 2.253 -0.329 1.070"}}, {"species": "C2H4", "name": "ethylene", "formula": "C2H4", "smiles": "C=C", "spin": "singlet"}], "run_times": ["search over shapes, conformers and spins, with the learned potential OrbMol-v2, 3 runs (6 to 22 atoms): 14 to 159 s each on 4 vCPUs (AMD EPYC).", "PBE0-D3(BJ) relaxations and vibrations, in the DFT code (22 atoms): 84 s on 8 vCPUs (AMD EPYC).", "single points in four functionals, with PBE0's charges and bond orders, in the DFT code, 2 runs (22 atoms): 60 to 69 s each on 8 vCPUs (AMD EPYC).", "PBE0-D3(BJ) relaxations and vibrations, in the DFT code, 2 runs (6 to 16 atoms): 10 to 72 s each on 4 vCPUs (AMD EPYC).", "single points in four functionals, with PBE0's charges and bond orders, in the DFT code, 2 runs (6 to 16 atoms): 17 to 64 s each on 4 vCPUs (AMD EPYC).", "CCSD(T) in a triple-zeta basis, and MP2 in a quadruple-zeta one, in the DFT code, 3 runs (16 to 22 atoms): 39 to 281 s each on 16 vCPUs (AMD EPYC).", "CCSD(T) in a triple-zeta basis, and MP2 in a quadruple-zeta one, in the DFT code (6 atoms): 5 s on 4 vCPUs (AMD EPYC).", "search for the saddle point, with the learned potential OrbMol-v2 (22 atoms): 280 s on 4 vCPUs (Intel Xeon).", "PBE0-D3(BJ) saddle search and vibrations, in the DFT code (22 atoms): 56 s on 8 vCPUs (AMD EPYC)."]}